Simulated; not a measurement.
{"material": "amorphous SiO₂/largely crystalline HfO₂ with an oxide layer of 50% Al and 50% B", "family": "dipole layers between amorphous silica and largely crystalline hafnia", "design": {"dopant": "Al", "codopant": "B", "share": 50}, "added_cations_1e14_per_cm2": {"Al": 3.63, "B": 3.63}, "method": "Learned potentials made this structure. NEP89 quenched the two films, and PET-MAD relaxed them, and then, with every mass set to 25 u, melted the middle of the stack at 5000 K, held it at 3200 K for 4.5 ps, cooled it to 1400 K in 9 ps and then to 100 K, and relaxed it. r²SCAN at 500 eV (PAW, Γ point, dipole correction) then relaxed it for up to 12 steps, towards 0.12 eV/Å. Atoms tagged 0 stayed where the potentials put them, and those tagged 2 moved as one body. The undoped stacks' and crystalline oxides' values were calculated beforehand in the DFT code, with the same PAW files. A threshold shift is the vacuum step of a blank, which is the same stack with a layer of HfO₂, less this stack's.", "check_against_measurements": "This method missed its check: for six elements, differences between mean shifts were 0.32 V off, where 0.25 was allowed and predicting no change gives 0.44. That supports a large change's direction, and not its size. The other quantities are unchecked. Measured with Al alone, in other stacks: +40 mV for each 10¹⁴/cm² (Suarez-Segovia et al., IEEE Electron Device Letters), and +0.12 V for 0.56 nm of its oxide (Zheng et al., IEEE Transactions on Electron Devices, 2022). No measured shift was compared for B.", "limits": "There is no silicon channel, gate metal or fixed charge, and the layer was put at the interface by hand. The potentials have no explicit long-range electrostatics. PET-MAD's energies favour large dipoles more than r²SCAN's do, so it probably exaggerates differences between layers. The slab's free faces can set its gap. The melt's height is fixed by an assumed volume for each oxide, which the added thickness mostly repeats.", "note": "This is one small glass. Its step scatters from glass to glass by 0.6 to 1.2 V, depending on the layer, so only the mean of many is a prediction. A state's shares are as the DFT code divides it among the atoms, and another division would give other shares.", "zero_of_the_shifts": "The blank only adds HfO₂ to HfO₂, which should shift nothing, yet its vacuum step lies 0.26 ± 0.05 V from that of the stack with no layer, for an unknown cause. So the zero of these shifts is unsure by about that much, and those from the blank were mostly more negative than the measured ones.", "threshold_shift_of_all_cells_V": {"mean": 0.003, "standard_error": 0.094, "cells": 128, "mean_from_the_stack_with_no_layer": 0.268}, "r2SCAN": {"vacuum_step_hafnia_less_silica_eV": -0.857, "slab_gap_eV": 4.357, "highest_filled_state_shares": {"O": 0.96, "Si": 0.0, "Hf": 0.04, "Al": 0.0, "B": 0.0}, "lowest_empty_state_shares": {"O": 0.4, "Si": 0.0, "Hf": 0.59, "Al": 0.0, "B": 0.0}, "threshold_shift_V": -0.668, "largest_force_left_eV_per_angstrom": 0.099, "dopants": {"Al": {"effective_coordination_number": 3.84, "oxygen_bond_angstrom": 1.756, "share_of_its_oxygens_on_Si": 0.43, "share_of_its_oxygens_on_Hf": 0.43}, "B": {"effective_coordination_number": 2.87, "oxygen_bond_angstrom": 1.368, "share_of_its_oxygens_on_Si": 0.42, "share_of_its_oxygens_on_Hf": 0.5}}, "Si_O_Si_bridges": 41, "oxygens_on_one_Si": 14, "O_O_bonds": 0}, "structure_from_the_learned_potentials": {"cell_angstrom": [10.5, 10.5, 28.0], "elements": "O Si Si O O O Si O O O O Si O Si Si O Si Si O O O Si Si O O O O O O O O O Si O O O Si Si O O O Si O O O O Si O Si O Si O O O O Si O O Si Si O O Si Si O O Si O Si O O O Hf O O Hf O O Hf O O O Hf Hf Hf O O Hf O O Hf O O Hf O O O Hf O O O O O O Hf Hf O O O O O O O O O O O Hf Hf O O O O O O Hf Hf O O Hf O O Hf Hf Hf O O O O Hf O Hf Hf Hf O O Al Al Al B O O O O O O B O O O B O B Al", "tags": "11011110011110101111101110110111100101000000001100000110011111001001000012212211222112212211122211111112211121121222122111212212221122222111122111111111111111111111", "positions_angstrom": [[1.571, 2.57, 9.291], [1.572, 8.003, 9.26], [0.545, 3.571, 8.648], [0.654, 2.67, 11.899], [10.44, 4.546, 9.802], [7.633, 2.645, 12.023], [8.895, 5.626, 15.792], [4.433, 6.752, 5.061], [5.133, 9.379, 5.557], [8.784, 9.536, 10.5], [4.848, 5.502, 9.276], [9.9, 5.987, 10.282], [9.427, 0.896, 13.212], [8.955, 9.348, 6.698], [4.387, 1.683, 11.338], [5.259, 4.156, 5.117], [10.013, 10.047, 13.999], [7.376, 9.238, 11.226], [0.087, 9.043, 12.804], [5.127, 1.362, 9.952], [6.67, 5.106, 12.407], [8.358, 6.497, 7.951], [1.616, 9.058, 12.18], [5.017, 3.125, 11.777], [8.187, 4.198, 15.962], [4.256, 7.725, 7.498], [8.535, 6.383, 9.541], [8.837, 6.032, 14.062], [6.817, 6.023, 7.875], [2.811, 1.538, 11.096], [7.262, 7.912, 12.05], [7.093, 0.052, 12.411], [6.139, 0.394, 9.195], [9.848, 2.943, 7.674], [9.446, 10.3, 7.912], [2.363, 7.743, 12.858], [4.066, 5.213, 5.495], [1.254, 1.819, 10.693], [5.896, 3.523, 7.527], [5.955, 1.586, 5.602], [10.474, 4.151, 5.384], [6.244, 3.152, 5.981], [1.408, 8.662, 7.735], [2.59, 8.597, 5.494], [10.284, 9.016, 5.772], [8.441, 7.936, 7.271], [6.516, 3.793, 11.523], [10.463, 0.898, 10.157], [6.064, 0.06, 6.215], [7.864, 3.404, 5.795], [1.165, 8.214, 6.202], [2.559, 4.74, 5.047], [1.379, 4.453, 7.551], [7.676, 0.998, 9.251], [2.275, 10.335, 12.847], [1.242, 4.994, 5.999], [0.971, 6.608, 6.03], [2.644, 6.795, 9.202], [7.937, 1.463, 13.069], [9.146, 0.246, 9.444], [6.225, 9.508, 10.096], [6.809, 4.05, 9.925], [9.262, 3.897, 6.459], [3.867, 6.323, 8.288], [1.823, 9.014, 10.538], [5.434, 0.229, 7.715], [4.122, 8.143, 5.9], [0.278, 7.219, 9.774], [6.134, 4.733, 8.589], [9.126, 5.378, 7.101], [7.634, 10.082, 6.058], [3.843, 5.244, 7.094], [3.658, 2.167, 17.77], [5.48, 7.588, 21.136], [5.478, 10.311, 20.942], [0.484, 2.279, 16.813], [8.979, 7.587, 21.134], [7.231, 5.101, 22.897], [7.009, 8.836, 15.582], [7.296, 1.752, 14.514], [8.982, 10.311, 20.943], [0.229, 2.661, 22.947], [8.979, 3.808, 22.524], [8.902, 7.377, 18.67], [5.407, 5.239, 18.895], [3.728, 5.102, 22.897], [8.977, 2.337, 21.134], [1.897, 5.205, 18.852], [3.728, 7.91, 22.949], [7.229, 2.66, 22.953], [8.905, 0.143, 18.677], [0.189, 1.002, 19.286], [8.395, 6.924, 16.73], [8.981, 9.058, 22.526], [0.23, 7.91, 22.949], [0.23, 10.352, 22.9], [5.801, 9.834, 14.307], [1.753, 5.03, 15.462], [3.786, 6.369, 19.282], [0.909, 3.697, 18.065], [7.178, 6.271, 19.261], [5.428, 8.702, 17.094], [7.203, 1.081, 19.332], [0.228, 5.102, 22.897], [1.98, 3.808, 22.524], [7.25, 2.289, 16.422], [5.022, 5.752, 16.812], [0.692, 0.061, 15.018], [7.229, 10.35, 22.9], [3.746, 0.679, 19.204], [7.418, 0.01, 16.983], [8.981, 5.061, 20.94], [2.726, 3.857, 13.78], [1.98, 10.31, 20.942], [5.48, 5.062, 20.941], [5.48, 2.337, 21.137], [6.156, 3.872, 17.504], [5.48, 3.808, 22.524], [7.229, 6.473, 21.424], [1.952, 1.002, 17.372], [5.427, 1.409, 17.27], [0.2, 6.375, 19.267], [1.98, 2.336, 21.135], [9.092, 1.811, 17.222], [3.729, 2.661, 22.95], [3.729, 1.221, 21.425], [3.727, 7.564, 16.691], [7.23, 7.909, 22.951], [1.978, 5.061, 20.941], [1.98, 9.057, 22.525], [2.869, 3.486, 16.337], [2.734, 8.723, 17.896], [0.228, 6.472, 21.423], [5.48, 9.058, 22.526], [0.228, 1.222, 21.424], [1.979, 7.588, 21.133], [3.729, 10.352, 22.901], [6.527, 7.181, 14.656], [7.639, 8.957, 18.929], [1.698, 10.082, 18.838], [8.778, 9.319, 14.744], [7.228, 1.222, 21.426], [3.729, 6.473, 21.423], [5.873, 10.254, 18.502], [10.273, 9.061, 18.478], [5.328, 3.724, 15.327], [3.774, 2.966, 14.841], [1.086, 3.423, 13.342], [2.453, 0.002, 14.573], [5.782, 10.481, 13.166], [3.041, 8.795, 14.996], [0.546, 5.149, 13.497], [0.561, 3.077, 15.016], [9.566, 6.006, 11.86], [3.748, 3.801, 18.906], [10.473, 5.617, 16.061], [5.494, 4.512, 16.429], [3.502, 1.282, 15.048], [4.799, 0.641, 12.54], [3.053, 6.538, 14.802], [2.81, 7.705, 14.134], [2.323, 6.1, 17.131], [9.875, 5.722, 13.151], [7.176, 6.561, 13.176]]}, "structure_after_r2SCAN": {"cell_angstrom": [10.5, 10.5, 28.0], "elements": "O Si Si O O O Si O O O O Si O Si Si O Si Si O O O Si Si O O O O O O O O O Si O O O Si Si O O O Si O O O O Si O Si O Si O O O O Si O O Si Si O O Si Si O O Si O Si O O O Hf O O Hf O O Hf O O O Hf Hf Hf O O Hf O O Hf O O Hf O O O Hf O O O O O O Hf Hf O O O O O O O O O O O Hf Hf O O O O O O Hf Hf O O Hf O O Hf Hf Hf O O O O Hf O Hf Hf Hf O O Al Al Al B O O O O O O B O O O B O B Al", "tags": "11011110011110101111101110110111100101000000001100000110011111001001000012212211222112212211122211111112211121121222122111212212221122222111122111111111111111111111", "positions_angstrom": [[1.521, 2.49, 9.232], [1.578, 7.998, 9.235], [0.545, 3.571, 8.648], [0.513, 2.572, 11.754], [10.474, 4.555, 9.803], [7.588, 2.49, 11.894], [8.781, 5.404, 15.642], [4.433, 6.752, 5.061], [5.133, 9.379, 5.557], [8.733, 9.411, 10.453], [4.853, 5.506, 9.276], [9.91, 5.995, 10.248], [9.332, 0.721, 13.076], [8.955, 9.348, 6.698], [4.328, 1.597, 11.31], [5.259, 4.156, 5.117], [9.901, 9.883, 13.881], [7.304, 9.093, 11.132], [0.047, 8.907, 12.713], [5.087, 1.247, 9.951], [6.66, 4.954, 12.337], [8.358, 6.497, 7.951], [1.576, 9.005, 12.109], [4.972, 3.037, 11.718], [8.075, 3.98, 15.788], [4.256, 7.725, 7.498], [8.53, 6.362, 9.532], [8.742, 5.883, 13.954], [6.817, 6.023, 7.875], [2.754, 1.459, 11.058], [7.175, 7.762, 11.933], [6.988, -0.1, 12.288], [6.122, 0.317, 9.19], [9.848, 2.943, 7.674], [9.446, 10.3, 7.912], [2.334, 7.668, 12.703], [4.066, 5.213, 5.495], [1.205, 1.714, 10.615], [5.896, 3.523, 7.527], [5.955, 1.586, 5.602], [10.474, 4.151, 5.384], [6.244, 3.152, 5.981], [1.408, 8.662, 7.735], [2.59, 8.597, 5.494], [10.284, 9.016, 5.772], [8.441, 7.936, 7.271], [6.485, 3.662, 11.45], [10.469, 0.728, 10.129], [6.064, 0.06, 6.215], [7.864, 3.404, 5.795], [1.165, 8.214, 6.202], [2.559, 4.74, 5.047], [1.379, 4.453, 7.551], [7.653, 0.922, 9.286], [2.178, 10.281, 12.828], [1.242, 4.994, 5.999], [0.971, 6.608, 6.03], [2.636, 6.779, 9.193], [7.847, 1.29, 12.924], [9.115, 0.151, 9.45], [6.182, 9.376, 9.983], [6.801, 3.979, 9.876], [9.262, 3.897, 6.459], [3.867, 6.323, 8.288], [1.828, 9.027, 10.482], [5.434, 0.229, 7.715], [4.122, 8.143, 5.9], [0.268, 7.229, 9.725], [6.134, 4.733, 8.589], [9.126, 5.378, 7.101], [7.634, 10.082, 6.058], [3.843, 5.244, 7.094], [3.493, 1.928, 17.464], [5.32, 7.314, 20.875], [5.319, 10.037, 20.681], [0.294, 1.968, 16.554], [8.82, 7.313, 20.873], [7.072, 4.827, 22.636], [6.909, 8.602, 15.468], [7.163, 1.544, 14.341], [8.822, 10.037, 20.682], [0.069, 2.387, 22.686], [8.82, 3.534, 22.263], [8.755, 7.12, 18.468], [5.25, 4.966, 18.653], [3.569, 4.828, 22.636], [8.818, 2.063, 20.873], [1.763, 4.924, 18.606], [3.569, 7.636, 22.688], [7.07, 2.386, 22.691], [8.736, -0.121, 18.43], [0.027, 0.764, 19.016], [8.24, 6.719, 16.521], [8.821, 8.784, 22.265], [0.07, 7.636, 22.688], [0.071, 10.078, 22.638], [5.717, 9.634, 14.191], [1.64, 4.842, 15.305], [3.644, 6.115, 19.026], [0.844, 3.416, 17.727], [7.027, 6.011, 19.016], [5.296, 8.482, 16.926], [7.047, 0.842, 19.088], [0.069, 4.828, 22.636], [1.821, 3.534, 22.262], [7.086, 2.056, 16.246], [4.918, 5.543, 16.576], [0.534, -0.055, 14.942], [7.07, 10.076, 22.638], [3.618, 0.45, 18.948], [7.26, -0.2, 16.768], [8.822, 4.787, 20.678], [2.642, 3.678, 13.559], [1.821, 10.036, 20.681], [5.321, 4.788, 20.68], [5.321, 2.063, 20.876], [6.016, 3.639, 17.266], [5.321, 3.534, 22.263], [7.07, 6.199, 21.162], [1.809, 0.738, 17.118], [5.284, 1.181, 17.049], [0.054, 6.094, 19.02], [1.821, 2.062, 20.873], [8.925, 1.564, 17.001], [3.57, 2.387, 22.689], [3.57, 0.947, 21.164], [3.615, 7.335, 16.52], [7.071, 7.636, 22.69], [1.819, 4.788, 20.68], [1.82, 8.784, 22.264], [2.892, 3.414, 16.108], [2.616, 8.494, 17.717], [0.069, 6.198, 21.162], [5.321, 8.784, 22.265], [0.069, 0.948, 21.163], [1.82, 7.314, 20.872], [3.57, 10.078, 22.639], [6.361, 7.002, 14.502], [7.494, 8.7, 18.665], [1.526, 9.829, 18.596], [8.678, 9.114, 14.591], [7.069, 0.948, 21.164], [3.57, 6.199, 21.162], [5.669, 10.045, 18.306], [10.134, 8.812, 18.234], [5.289, 3.552, 15.051], [3.716, 2.831, 14.616], [0.994, 3.299, 13.179], [2.331, -0.122, 14.56], [5.698, 10.341, 13.095], [2.899, 8.651, 14.892], [0.458, 5.018, 13.383], [0.49, 2.893, 14.829], [9.549, 6.041, 11.808], [3.597, 3.538, 18.664], [10.35, 5.409, 15.935], [5.403, 4.315, 16.175], [3.397, 1.167, 15.02], [4.724, 0.577, 12.529], [2.922, 6.387, 14.626], [2.712, 7.579, 13.997], [2.179, 5.914, 16.941], [9.802, 5.633, 13.066], [7.094, 6.43, 13.061]]}, "run_times": ["melt and quench of 2 cells with the learned potential PET-MAD, 64 runs (164 atoms): 2,103 to 6,297 s each on 4 vCPUs (AMD EPYC, Intel Xeon).", "r²SCAN relaxation, 128 runs (164 atoms): 118 to 925 s each on 16 vCPUs (AMD EPYC, Intel Xeon).", "HSE06 single point, 4 runs (164 atoms): 369 to 558 s each on 16 vCPUs (AMD EPYC)."]}